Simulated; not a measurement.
{"formula": "RbCrV2O7", "space_group": "P2/c", "property": "magnetic ordering temperature, exchange couplings and magnons", "method": {"name": "r²SCAN+U (U = 1 eV on Cr and 1 eV on V) fit to collinear orders' energies, with a classical Monte Carlo", "program": "The DFT code and UppASD 6.0.2", "known_error": "On oxides and fluorides with a U it was mostly too low, and came within a quarter of the measured ordering temperature for 7 of 9 in our first test but only 1 of 11 in a second, where it gave 0.1 to 2 times the measured one, and it was far too high for a ferromagnetic iodide."}, "notes": ["These values belong to the calculated collinear order, which may well not be the real one, and another order would have others.", "The couplings are from the energies of collinear orders, with the relaxed crystal held. 15 runs were made, in cells of up to 44 atoms. The k-meshes have 18 to 36 points.", "The Curie–Weiss temperature is much rougher than an ordering temperature, and can have the wrong sign where couplings compete.", "A coupling's neighbours are the number of such pairs that an atom of its first site has, on average.", "With the same couplings, quantum spins S would have mean-field and Curie–Weiss temperatures (S + 1)/S times as large as these classical ones.", "With a U the couplings and magnons may still be too strong. Classical spins order too low, which can hide that in the temperature.", "The remaining notes are on the crystal's structure and ground state.", "In our tests on oxides, the gap in r²SCAN with a U missed measured ones by 0.5 eV on average, and was about as often too wide as too narrow.", "r²SCAN+U can choose the wrong magnetic order, or give one to a crystal that really has none."], "caution": "Some of these results are doubtful; see the notes after them.", "values": {"curie_temperature_K": 12, "mean_field_temperature_K": 25, "curie_weiss_temperature_K": 25, "model_keeps_the_order": true, "magnon_bandwidth_meV": 7.1, "mean_spins_with_what_they_induce_μB": {"Cr": 3.0}, "chief_couplings": [{"pair": "Cr–Cr", "distance_Å": 3.43, "neighbours": 2, "J_meV": 1.41}, {"pair": "Cr–Cr", "distance_Å": 4.87, "neighbours": 2, "J_meV": 0.64}, {"pair": "Cr–Cr", "distance_Å": 5.96, "neighbours": 4, "J_meV": 0.61}, {"pair": "Cr–Cr", "distance_Å": 6.86, "neighbours": 2, "J_meV": -0.03}]}, "structure": {"cell": {"a": 8.411, "b": 4.868, "c": 6.865, "beta": 101.07}, "sites": [["Rb", "2e", 0, 0.3911, 0.25], ["Cr", "2b", 0.5, 0.5, 0], ["V", "4g", 0.3305, 0.0036, 0.1239], ["O", "2f", 0.5, 0.7144, 0.25], ["O", "4g", 0.1543, 0.1231, 0.6219], ["O", "4g", 0.2966, 0.3219, 0.0214], ["O", "4g", 0.3886, 0.1593, 0.3882]], "relaxed_in": "r²SCAN+U (U = 1 eV on Cr and 1 eV on V)", "starting_structure": "a calculated one from the Materials Project"}, "ground_state": {"method": "r²SCAN+U", "program": "dft", "energy_above_hull_meV_per_atom": 4, "magnetic_order": "ferromagnetic", "kind_of_order_is_decided_in_this_method": false}, "notes_on_the_results": {"notes": ["They are fitted to E = −Σ J e·e over pairs of unit vectors, so a positive J favours parallel spins. There are 5 couplings, out to 8.4 Å, which take in those of longer bonds. Of the couplings, 1 is too small to tell from none, and taken as none. The fit misses the energies by 0.03 meV per spin, where those energies span 5.3 meV per spin.", "All of one atom's couplings add up to: Cr +6.49 meV.", "In the model this order is stable against every small turn, so no spiral, canting or other order lies lower.", "In one direction its order has next to no stiffness, since its layers or chains are hardly coupled or since couplings cancel, and a lone layer or chain of such spins never quite orders. So the Monte Carlo's figure is only an estimate: the temperature at which the order spreads across the finite sample that was simulated, or across one of its layers. Whether and where the real crystal orders would depend on its anisotropy and on quantum fluctuations, which are left out.", "The magnons are from linear spin-wave theory without anisotropy, and some spins twist almost freely, at least in one direction, so no stiffness is given for the long waves.", "The remaining notes are on the crystal's structure and ground state.", "The magnetic order is undecided, since the lowest states are too close to rank with confidence."]}, "run_times": {"this_property": ["r²SCAN+U single point, 14 runs (spin-polarised): from 11 s (22 atoms, 36 k-points) to 39 s (44 atoms, 18 k-points) on 16 vCPUs (AMD EPYC), summing to 5.2 min.", "r²SCAN+U single point (22 atoms, 36 k-points, spin-polarised): 21 s on 4 vCPUs (AMD EPYC).", "UppASD, classical Heisenberg Monte Carlo temperature scan with the model's ground state and spin waves (2 spins and 10 couplings per cell, supercells of some thousands of spins): 18 s on 16 vCPUs (Intel Xeon).", "Together these used 90 vCPU-minutes."]}}